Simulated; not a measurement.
{"formula": "NbSn", "space_group": "P2_13", "property": "electric field gradients and quadrupole couplings", "method": {"name": "r²SCAN", "program": "dft", "known_error": "In our tests on 74 crystals, 83 quadrupole couplings of various elements lay typically 10% from the measured ones, and within 25% four times in five, though small ones can be far off."}, "notes": ["The gradients are for atoms at rest. Vzz is the tensor's principal value of largest size. A coupling is the size of eQVzz/h, for the isotope's tabulated quadrupole moment Q (Stone, IAEA, INDC(NDS)-0833, 2021).", "Spin–orbit coupling is left out, which can move the gradients at and beside Sn. In our tests it moved some heavy elements' by next to nothing, and Bi's in Bi₂Se₃ by over half."], "caution": "Some of these results are doubtful; see the notes after them.", "structure": {"cell": {"a": 5.446}, "sites": [["Nb", "4a", 0.1106, 0.1106, 0.1106], ["Sn", "4a", 0.4036, 0.4036, 0.4036]], "relaxed_in": "r²SCAN", "starting_structure": "a calculated one from the Alexandria database"}, "values": {"sites": {"Nb": {"Vzz_1e21_V_per_m2": 0.73, "asymmetry": 0.0, "Vzz_axis": "along ⟨111⟩ (towards a neighbouring Sn)", "isotope": "93Nb", "quadrupole_coupling_size_MHz": 5.64, "highest_NQR_line_MHz": 0.941}, "Sn": {"Vzz_1e21_V_per_m2": -12.1, "asymmetry": 0.0}}}, "ground_state": {"method": "r²SCAN", "program": "dft", "energy_above_hull_meV_per_atom": 57, "magnetic_order": "none"}, "notes_on_the_results": {"notes": ["Among the atoms of Nb, Vzz lies along 4 different directions.", "By Löwdin's projections, Nb's d orbitals hold 4.39 electrons, and dxy + dx²−y² − (dxz + dyz)/2 − dz² is +0.03, with z along the axis of Vzz. These counts move charge from anions to cations, so they compare only between sites with like neighbours, and to about 0.03 electron. A positive imbalance makes Vzz more positive, but uneven p orbitals, which aren't counted, often outweigh it.", "At Sn, a coarser mesh of k-points may change the gradient by up to a quarter, or by 0.04 × 10²¹ V/m² where it is small."]}, "run_times": {"this_property": ["r²SCAN single point with electric field gradients (8 atoms, 2,662 k-points): 17 s on 16 vCPUs (AMD EPYC).", "r²SCAN single point with electric field gradients (8 atoms, 1,372 k-points): 31 s on 4 vCPUs (AMD EPYC).", "r²SCAN single point (8 atoms, 9×9×9 k-mesh): 17 s on 4 vCPUs (AMD EPYC).", "Together these used 7.7 vCPU-minutes."]}}